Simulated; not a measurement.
{"formula": "TeO2", "space_group": "Pbca", "property": "point defect", "of": {"defect": "interstitial Te"}, "method": {"name": "r²SCAN+rVV10 supercell at one k-point, searched from several starting structures in PBEsol, relaxed in VASP, given its energies by single points in our DFT code, corrected for its size, and set against HSE06's band edges", "program": "VASP 6.6.1 for the supercells' structures, with our DFT code for their energies, our DFT code for the band edges and the permittivity, and pydefect 0.10.1 for the correction", "known_error": "This sort of defect wasn't checked systematically, but donors' levels deeper than 0.1 eV were 0.4 eV from measured ones on average, and anion vacancies' 0.6 eV; formation energies were 0.5 eV off for Schottky and Frenkel pairs, nearly all in halides, and a like calculation of neutral oxygen vacancies was 0.8 eV off. All those tests but the oxygen vacancies' had VASP's energies for the supercells, and not our DFT code's. The cells weren't relaxed again in our DFT code, which would usually change the energies only slightly. A capture's relaxation and emission peak are more sensitive to that."}, "notes": ["Charges from +4 to 0 were calculated, in a supercell of 96 atoms whose images lie 11.2 Å apart. There, at one mean-value k-point, away from Γ, VASP relaxed 22 defect structures with PBEsol, and then, with r²SCAN+rVV10, the best at each charge that the defect held. A relaxation stops, often at its first step in the second functional, once it is predicted to gain under 4 meV more in the first or 8 meV in the second, and that gain is counted. One that runs out of steps may have up to 50 meV left. The size correction (after Kumagai and Oba) uses a static permittivity of 8 to 23 by axis.", "The remaining notes are on the crystal's structure and ground state.", "A real form can lie above another if it is made at high pressure or temperature. DFT can also misrank two forms, as r²SCAN puts rutile above anatase, and hcp Co above bcc.", "The gap in r²SCAN+rVV10 is typically 20 to 30% too narrow, by our tests."], "caution": "Some of these results are doubtful; see the notes after them.", "values": {"host_band_gap_eV": 3.29, "stable_charges": [4, 2, 0], "further_charges_may_be_stable": true, "transition_levels": [{"charges": "+4/+2", "above_valence_band_eV": 1.0, "below_conduction_band_eV": 2.3}, {"charges": "+2/0", "above_valence_band_eV": 2.09, "below_conduction_band_eV": 1.2}], "formation_energy_with_fermi_level_at_valence_band_top_eV": {"+4": -2.27, "+3": -0.76, "+2": -0.28, "+1": 2.05, "0": 3.91}, "formation_energy_with_fermi_level_in_mid_gap_eV": 3.02, "growth_for_these_energies": {"favours_the_defect": "most", "chemical_potentials_from_elements_at_0_K_eV": {"Te": 0.0}, "in_equilibrium_with": ["elemental Te"]}, "opposite_growth": {"chemical_potentials_from_elements_at_0_K_eV": {"Te": -1.14}, "in_equilibrium_with": ["O₂ gas at 1000 K and 1 bar"], "adds_to_formation_energy_eV": 1.14}, "capture_of_a_carrier": {"charge_before": 0, "captures": "hole", "zero_phonon_line_eV": 1.86, "relaxation_energy_eV": 1.03, "mean_phonon_energy_meV": null, "huang_rhys_factor": null, "classical_barrier_to_nonradiative_capture_eV": null, "emission_peak_if_radiative_eV": 0.82, "emission_width_at_300_K_eV": 0.58}}, "structure": {"cell": {"a": 5.359, "b": 5.61, "c": 12.159}, "sites": [["Te", "8c", 0.0205, 0.123, 0.1177], ["O", "8c", 0.139, 0.1697, 0.9715], ["O", "8c", 0.2137, 0.0808, 0.6666]], "relaxed_in": "r²SCAN+rVV10", "starting_structure": "a measured one from the Crystallography Open Database"}, "ground_state": {"method": "r²SCAN+rVV10", "program": "our DFT code", "energy_above_hull_meV_per_atom": 7, "magnetic_order": "none"}, "notes_on_the_results": {"notes": ["Aligned by the mean electrostatic potential, HSE06's valence-band top lies 0.47 eV below r²SCAN+rVV10's, and its conduction-band bottom 0.28 eV above r²SCAN+rVV10's, whose gap is 2.55 eV with the supercell's settings. These values leave out spin–orbit coupling, which narrows the ground state's gap by 0.07 eV. Unless it is said below, a deep level stays put while those edges move, so its depth changes by that edge's shift.", "The formation energies and levels are from single points in our DFT code with r²SCAN+rVV10, at the same k-point, on the structures that VASP relaxed: the perfect cell's and the defect's at charges of +4, +3, +2, +1 and 0. The elements' energies are our DFT code's too, as the chemical potentials are. The structures, the spins, the orbitals that decide which states count and the relaxation that follows a capture are VASP's. So are r²SCAN's own gap and band edges above.", "The level (+4/+2) takes more than one electron at once (negative U), and there the charge +3 lies 0.51 eV higher. The level (+2/0) takes more than one electron at once (negative U), and there the charge +1 lies 0.23 eV higher.", "At a charge of +4, it has 5 O at 1.94 to 2.29 Å, and one Te atom has moved 0.9 Å away from it. At a charge of +2, it has 3 O at 1.89 to 2.27 Å, and one Te atom has moved 1.5 Å away from it. At a charge of 0, it has 2 O at 2.04 to 2.36 Å, and one Te atom has moved 1.0 Å away from it.", "At a charge of 0 the defect can capture a hole from the valence-band top, which frees 1.86 eV. The atoms then move, and give 1.03 eV to phonons, so the emission peaks at 0.82 eV. Of that relaxation, 0.31 eV is the correction for the cell's size, mostly for the ions' polarisation beyond it. The motion and its forces are only those within the cell. By the forces that set off that motion, the phonons' mean energy is 34 meV, and so the Huang–Rhys factor is 30. That makes the band 0.44 eV wide at half its height in the cold, and 0.58 eV at 300 K. The two states' parabolas cross 0.16 eV up, which is the classical barrier to capture without light. Any error in HSE06's gap passes into these energies. This capture is at the level (+1/0), 1.86 eV above the valence-band top and 1.44 eV below the conduction-band bottom. That isn't among the levels above, since the state at a charge of +1 misses being stable by 0.23 eV where it comes nearest. In that state, with one unpaired electron and 66% of the atoms' spin on two Te, it has 3 O at 1.93 to 2.35 Å, and one Te atom has moved 1.4 Å away from it. The atoms' path between the two charges isn't known, so the phonons' energy, the Huang–Rhys factor and the barrier can't be trusted. In our tests in GaN, this method's emission peaks were 0.15 to 0.9 eV too low.", "No run was made at a negative charge, since the search stops where PBEsol shows no level of the defect's own for more electrons, so such a state isn't ruled out. The search stops at a charge of +4, though the defect has more electrons to lose. So a level may be missing, and the formation energy too high where the Fermi level is low.", "O₂ is taken as no richer than at 1000 K and 1 bar, and all else is at 0 K. With the Fermi level less than 0.57 eV above the valence-band top its energy is below zero, so it would form until it had pushed the Fermi level back.", "The size correction reaches 2.1 eV, so the energy at a charge of +4 is less sure. Each charge's spin was chosen in PBEsol, at a k-point that splits degenerate levels, so a higher one may be the true one. Only its likeliest places were calculated, so a lower one may have been missed. Only the nearest neighbours are listed, so longer bonds may be left out. HSE06 often makes so wide a gap too narrow, by a few tenths of an eV or, in the widest, by over 2 eV, so levels may lie further from one edge or both than is given, and one just inside the true gap may be missed. The edges' error also passes into the formation energies of charged states, and of those with a shallow or localised carrier.", "The remaining notes are on the crystal's structure and ground state.", "The crystal lies 7 meV per atom above another structure of this formula, a measured one (COD 1530871) in space group P4_32_12, whose strongest bonds, judged by their lengths, form a three-dimensional network."]}, "run_times": {"this_property": ["Our DFT code, r²SCAN single point, 2 runs (24 atoms): 9 s (24 k-points) and 24 s (100 k-points) on 4 vCPUs (AMD EPYC).", "Our DFT code, r²SCAN single point with band energies (24 atoms, 24 k-points, bands at 70 k-points): 13 s on 16 vCPUs (AMD EPYC).", "Our DFT code, r²SCAN single point with band energies, 2 runs (24 atoms): 12 s (24 k-points, bands at 12 k-points) and 24 s (64 k-points, bands at 4 k-points) on 4 vCPUs (AMD EPYC).", "Our DFT code, HSE06 single point with band energies (24 atoms, 24 k-points, bands at 1 k-point): 91 s on 16 vCPUs (AMD EPYC).", "Our DFT code, r²SCAN DFPT Γ-point phonons, permittivity and Born charges with their ground state (24 atoms, 48 k-points, further k-points of its own for the field's response): 84 s on 16 vCPUs (AMD EPYC).", "pydefect, finite-size charge corrections, 23 runs: 2 to 4 s each on 4 vCPUs (AMD EPYC), summing to 71 s.", "Our DFT code, r²SCAN+rVV10 single point, 6 runs (1 k-point): from 27 s (96 atoms) to 92 s (97 atoms, spin-polarised, charged cell) on 4 vCPUs (Intel Xeon), summing to 5.5 min.", "Our DFT code, r²SCAN+rVV10 single point with band energies (24 atoms, 64 k-points, bands at 4 k-points): 16 s on 4 vCPUs (Intel Xeon).", "Its runs, timed or not, include those on the perfect crystal, and any on an element, but not those behind its hull of competing phases."]}}